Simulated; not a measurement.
{"material": "amorphous Ti₉₂Nb₈ oxide", "family": "optical oxide films and glasses", "design": {"base": "Ti", "second": "Nb", "second_percent": 8, "third": null, "third_percent": 0, "fourth": null, "fourth_percent": 0}, "nominal_atomic_percent": {"Nb": 2.63, "O": 67.11, "Ti": 30.26}, "method": "The learned potential PET-MAD-S 1.6 cooled 6 melts of about 100 atoms (starting temperature 2900 to 3000 K) at 63 to 67 K/ps, with its pressure corrected to DFT's, to 45% of their starting temperature, and then to 300 K in a few ps. r²SCAN+rVV10 then relaxed each glass's atoms and volume at 0 K. Springs kept the hot anions from pairing. So fast a quench leaves more disorder than a real glass has, and the composition may really crystallise or unmix. VASP then calculated the cells in r²SCAN+rVV10 at one k-point, without spin. A learned potential proposes how the ions follow a strain or a field, and directions in which it slides are pinned. That can leave one cell's modulus a fifth too high. The moduli are Voigt's averages, an upper bound. Neighbours are counted within 1.32 times the cation's usual distance to its three nearest anions, and their means are over the cations. The mean bond length averages each kind of bond's median. The formation energy is from the elements' crystals and molecules, with no correction. The electrons' responses are plain r²SCAN's. The spectrum is of independent electrons on a finer mesh, with the empty bands raised by HSE06's shift. Tauc's line is fitted where α is 30,000 to 200,000 per cm, and no gap is given where it ends well below the cells' lowest transitions. The index is at 633 nm, from ε∞ in a finite field, with that spectrum's dispersion.", "check_against_measurements": {"summary": "Against measurements on dense films and bulk glasses of oxides and oxynitrides, this method's mean error, and its root-mean-square error in a change, were: density 1% low and 5% (45 cases); Young's modulus 18% low and 21% (29 cases); index 1% high and 3% (34 cases); dielectric constant κ 3% low and 37% (76 cases); Tauc gap 13% low and 23% (31 cases, and 1 with no value). Over amorphous materials of all sorts, they were 1% high and 2% for 50 bond lengths, and 1% high and 13% for 53 coordination numbers. No formation energy or thermal conductivity was compared.", "properties": {"density": {"bar": "met", "least_change_taken_as_resolved": "12%"}, "Young's modulus": {"bar": "missed, with an error in a change of 21% (23% among films), against a bar of 11% and 64% for predicting no change", "least_change_taken_as_resolved": "26%"}, "refractive index": {"bar": "missed, with an error in a change of 4.1% among films, against a bar of 3.5% and 19% for predicting no change", "least_change_taken_as_resolved": "7%"}, "dielectric constant κ": {"bar": "missed, with an error in a change of 37% (45% among films), against a bar of 15% and 90% for predicting no change", "least_change_taken_as_resolved": "57%"}, "Tauc gap": {"bar": "missed, with an error in a change of 23%, against a bar of 9% and 39% for predicting no change", "least_change_taken_as_resolved": "26%"}, "mean bond length": {"bar": "missed, with an error in a change of 2.7% among films, against a bar of 2% and 22% for predicting no change", "least_change_taken_as_resolved": "4%"}, "mean coordination number": {"bar": "missed, with an error in a change of 13% (15% among films), against a bar of 10% and 69% for predicting no change", "least_change_taken_as_resolved": "17%"}}}, "density_g_per_cm3": {"mean": 4.037, "standard_error": 0.037, "cells": 6}, "youngs_modulus_gpa": {"mean": 112.448, "standard_error": 6.647, "cells": 6}, "refractive_index": {"mean": 2.436, "standard_error": 0.015, "cells": 4}, "static_dielectric_constant": {"mean": 30.732, "standard_error": 1.794, "cells": 4}, "tauc_gap_ev": {"mean": 3.937, "standard_error": 0.051, "cells": 4}, "mean_coordination": {"mean": 5.641, "standard_error": 0.06, "cells": 6}, "mean_bond_length_angstrom": {"mean": 1.941, "standard_error": 0.005, "cells": 6}, "formation_energy_ev_per_atom": {"mean": -3.245, "standard_error": 0.007, "cells": 6}, "neighbours": {"Nb": {"O": {"number": 5.875, "median_distance_angstrom": 1.983}}, "O": {"Nb": {"number": 0.233, "median_distance_angstrom": 1.983}, "Ti": {"number": 2.532, "median_distance_angstrom": 1.938}}, "Ti": {"O": {"number": 5.621, "median_distance_angstrom": 1.938}}}, "spectrum": {"note": "Near and below the gap it includes the defect states that so fast a quench leaves.", "photon_energy_ev": [2.9, 3.4, 3.9, 4.4, 4.9, 5.4, 5.9, 6.4, 6.9], "epsilon_2": [0.0, 0.0, 0.045, 1.068, 4.652, 7.304, 7.632, 7.121, 6.377]}, "notes_on_the_results": {"remarks": ["HSE06's highest filled and lowest empty levels at Γ, which may be a defect's, lie 3.98, 4.06, 3.82, 3.96 eV apart in the cells. It puts the six levels on each side of the gap 1.17 eV further apart, on average, than r²SCAN does.", "Tauc's line is fitted to the cells' mean r²SCAN spectrum of independent electrons, raised by that much, where α is 30,000 to 200,000 cm⁻¹. α first reaches 10,000 cm⁻¹ at 4.05 eV and 100,000 cm⁻¹ at 4.50 eV.", "The cells' own indices are 2.428, 2.426, 2.479, 2.411, and those cells' mean density is 4.029 g/cm³."]}, "run_times": ["melt and quench on the learned potential PET-MAD-S 1.6, 6 runs (100 to 101 atoms): 7,692 to 8,752 s each on 4 vCPUs (AMD EPYC).", "r²SCAN+rVV10 relaxation in VASP, 6 runs (100 to 101 atoms): 389 to 8,780 s each on 16 vCPUs (AMD EPYC, Intel Xeon).", "r²SCAN response to a field in VASP, 4 runs (100 to 101 atoms): 1,109 to 1,832 s each on 16 vCPUs (AMD EPYC, Intel Xeon).", "r²SCAN+rVV10 force constants in VASP, 4 runs (100 to 101 atoms): 768 to 2,057 s each on 16 vCPUs (AMD EPYC, Intel Xeon).", "r²SCAN+rVV10 elastic constants in VASP, 6 runs (100 to 101 atoms): 2,105 to 4,364 s each on 16 vCPUs (AMD EPYC, Intel Xeon).", "HSE06 levels in VASP, 4 runs (100 to 101 atoms): 173 to 356 s each on 16 vCPUs (AMD EPYC, Intel Xeon).", "r²SCAN optical spectrum in VASP, 4 runs (100 to 101 atoms): 622 to 1,093 s each on 16 vCPUs (AMD EPYC, Intel Xeon)."]}